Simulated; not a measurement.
{"material": "amorphous Sr₂Y₂O₅ on GaN", "family": "amorphous insulators on GaN and silicon carbide", "design": {"channel": "GaN", "host": "Y", "guest": "Sr", "share": 0.5, "nitrogen": 0}, "what": "one periodic stack of amorphous Sr₂Y₂O₅ and GaN(0001), with two interfaces", "formula": "Ga120Sr24Y24H18N120O69", "method": "Quenched from the melt with the learned potential PET-MAD, and partly relaxed in r²SCAN with the channel's inner planes held. The barriers use this stack's line-up, HSE06 edges for the channel, and dielectric-dependent PBE0 edges for the vibrating glass. The channel is two mirrored halves, whose backs are capped with hydrogen and face each other across a gap.", "check_against_measurements": {"summary": "Barriers for holes were compared with 18 photoemission values from three groups, mostly of simple oxides on GaN. A change of insulator within one group's values was 0.63 eV off, against 1.03 eV for predicting no change, but among the metal oxides alone it was hardly better than predicting no change. Barriers for electrons failed the same check (1.6 eV off, no better than no change), and oxynitrides, the interface's own dipole and the other properties are unchecked.", "properties": {"barrier for holes": {"bar": "missed, with an error in a change of 0.63 eV, where 0.5 was allowed and predicting no change gives 1.03", "least_change_taken_as_resolved": "0.65 eV"}}, "failed": {"barrier for electrons": "an error in a change of 1.63 eV, against a bar of 0.50 and 1.60 for predicting no change"}}, "known_limit": "Against 12 measured cases on GaN and SiC, ten of this method's conduction edges were within about 0.8 eV, as often high as low. MgO's was about 3 eV too low, and that of an oxide of Al and Ti 1.5 eV too high. So a change in the barrier for electrons between insulators was no better than predicting none.", "caveats": ["By our own rule, a cell is partly crystallised if its cations' strongest Bragg peak is over half a perfect crystal's. Glassy ones have 0.15 to 0.4 of it, and some lie between.", "The hybrid's gaps of these glasses can miss those of real films by about 2 eV either way. Silica's is 9.9 eV against a measured 8.9 (Afanas'ev and Stesmans, 2000), and MgO's barriers on GaN are 2.3 eV for holes and 0.1 for electrons, against a measured 1.2 and 2.8 (Supardan and colleagues, 2019)."], "quench_ps": 13.8, "partly_crystallised": false, "strongest_bragg_peak_of_the_cations": 0.289, "barriers_ev": {"electrons": 1.517, "holes": 0.436}, "r2scan_gap_at_one_k_point_ev": 1.847, "largest_force_left_ev_angstrom": 0.055, "structure_from_learned_potential": {"lattice_angstrom": [[9.567, 5.524, 0.0], [-9.567, 5.524, 0.0], [0.0, 0.0, 51.056]], "sites_fractional": [["Ga", 0.0036, 0.5035, 0.5516], ["Ga", 0.1599, 0.8229, 0.5522], ["Ga", 0.0099, 0.0032, 0.5499], ["Ga", 0.1685, 0.332, 0.5432], ["Ga", 0.3384, 0.671, 0.5501], ["Ga", 0.3466, 0.164, 0.5513], ["Ga", 0.5006, 0.4935, 0.5502], ["Ga", 0.6692, 0.8337, 0.5489], ["Ga", 0.4994, 0.002, 0.5401], ["Ga", 0.6789, 0.3432, 0.5522], ["Ga", 0.8307, 0.6756, 0.55], ["Ga", 0.8302, 0.1551, 0.5518], ["N", 0.1702, 0.6645, 0.5373], ["N", 0.3262, 0.9916, 0.5364], ["N", 0.1802, 0.1702, 0.5372], ["N", 0.336, 0.5013, 0.5373], ["N", 0.5032, 0.8357, 0.5356], ["N", 0.5076, 0.3318, 0.5374], ["N", 0.6599, 0.6632, 0.5363], ["N", 0.8392, 0.9982, 0.5367], ["N", 0.6709, 0.171, 0.5377], ["N", 0.8398, 0.5084, 0.5378], ["N", 0.0031, 0.8347, 0.537], ["N", 0.9973, 0.329, 0.5386], ["Ga", 0.1668, 0.6667, 0.4993], ["Ga", 0.3288, 0.9984, 0.4979], ["Ga", 0.1682, 0.165, 0.4983], ["Ga", 0.3358, 0.5019, 0.4983], ["Ga", 0.5004, 0.8312, 0.4974], ["Ga", 0.5013, 0.3331, 0.4993], ["Ga", 0.6663, 0.6659, 0.4986], ["Ga", 0.8343, 0.9998, 0.4989], ["Ga", 0.6703, 0.1708, 0.4983], ["Ga", 0.8343, 0.5018, 0.4995], ["Ga", 0.0002, 0.8329, 0.4991], ["Ga", 0.9979, 0.3333, 0.4989], ["N", 0.0, 0.5, 0.4861], ["N", 0.1667, 0.8333, 0.4861], ["N", 0.0, 0.0, 0.4861], ["N", 0.1667, 0.3333, 0.4861], ["N", 0.3333, 0.6667, 0.4861], ["N", 0.3333, 0.1667, 0.4861], ["N", 0.5, 0.5, 0.4861], ["N", 0.6667, 0.8333, 0.4861], ["N", 0.5, 0.0, 0.4861], ["N", 0.6667, 0.3333, 0.4861], ["N", 0.8333, 0.6667, 0.4861], ["N", 0.8333, 0.1667, 0.4861], ["Ga", 0.0, 0.5, 0.4478], ["Ga", 0.1667, 0.8333, 0.4478], ["Ga", 0.0, 0.0, 0.4478], ["Ga", 0.1667, 0.3333, 0.4478], ["Ga", 0.3333, 0.6667, 0.4478], ["Ga", 0.3333, 0.1667, 0.4478], ["Ga", 0.5, 0.5, 0.4478], ["Ga", 0.6667, 0.8333, 0.4478], ["Ga", 0.5, 0.0, 0.4478], ["Ga", 0.6667, 0.3333, 0.4478], ["Ga", 0.8333, 0.6667, 0.4478], ["Ga", 0.8333, 0.1667, 0.4478], ["N", 0.1667, 0.6667, 0.4353], ["N", 0.3333, 1.0, 0.4353], ["N", 0.1667, 0.1667, 0.4353], ["N", 0.3333, 0.5, 0.4353], ["N", 0.5, 0.8333, 0.4353], ["N", 0.5, 0.3333, 0.4353], ["N", 0.6667, 0.6667, 0.4353], ["N", 0.8333, 1.0, 0.4353], ["N", 0.6667, 0.1667, 0.4353], ["N", 0.8333, 0.5, 0.4353], ["N", 0.0, 0.8333, 0.4353], ["N", 1.0, 0.3333, 0.4353], ["Ga", 0.1667, 0.6667, 0.3969], ["Ga", 0.3333, 1.0, 0.3969], ["Ga", 0.1667, 0.1667, 0.3969], ["Ga", 0.3333, 0.5, 0.3969], ["Ga", 0.5, 0.8333, 0.3969], ["Ga", 0.5, 0.3333, 0.3969], ["Ga", 0.6667, 0.6667, 0.3969], ["Ga", 0.8333, 1.0, 0.3969], ["Ga", 0.6667, 0.1667, 0.3969], ["Ga", 0.8333, 0.5, 0.3969], ["Ga", 0.0, 0.8333, 0.3969], ["Ga", 1.0, 0.3333, 0.3969], ["N", 0.0, 0.5, 0.3844], ["N", 0.1667, 0.8333, 0.3844], ["N", 0.0, 0.0, 0.3844], ["N", 0.1667, 0.3333, 0.3844], ["N", 0.3333, 0.6667, 0.3844], ["N", 0.3333, 0.1667, 0.3844], ["N", 0.5, 0.5, 0.3844], ["N", 0.6667, 0.8333, 0.3844], ["N", 0.5, 0.0, 0.3844], ["N", 0.6667, 0.3333, 0.3844], ["N", 0.8333, 0.6667, 0.3844], ["N", 0.8333, 0.1667, 0.3844], ["Ga", 0.0, 0.5, 0.3461], ["Ga", 0.1667, 0.8333, 0.3461], ["Ga", 0.0, 0.0, 0.3461], ["Ga", 0.1667, 0.3333, 0.3461], ["Ga", 0.3333, 0.6667, 0.3461], ["Ga", 0.3333, 0.1667, 0.3461], ["Ga", 0.5, 0.5, 0.3461], ["Ga", 0.6667, 0.8333, 0.3461], ["Ga", 0.5, 0.0, 0.3461], ["Ga", 0.6667, 0.3333, 0.3461], ["Ga", 0.8333, 0.6667, 0.3461], ["Ga", 0.8333, 0.1667, 0.3461], ["N", 0.1667, 0.6667, 0.3335], ["N", 0.3333, 1.0, 0.3335], ["N", 0.1667, 0.1667, 0.3335], ["N", 0.3333, 0.5, 0.3335], ["N", 0.5, 0.8333, 0.3335], ["N", 0.5, 0.3333, 0.3335], ["N", 0.6667, 0.6667, 0.3335], ["N", 0.8333, 1.0, 0.3335], ["N", 0.6667, 0.1667, 0.3335], ["N", 0.8333, 0.5, 0.3335], ["N", 0.0, 0.8333, 0.3335], ["N", 1.0, 0.3333, 0.3335], ["H", 0.3333, 1.0, 0.3136], ["H", 0.1667, 0.1667, 0.3136], ["H", 0.3333, 0.5, 0.3136], ["H", 0.5, 0.8333, 0.3136], ["H", 0.6667, 0.6667, 0.3136], ["H", 0.6667, 0.1667, 0.3136], ["H", 0.8333, 0.5, 0.3136], ["H", 0.0, 0.8333, 0.3136], ["H", 1.0, 0.3333, 0.3136], ["Ga", 0.0016, 0.5038, 0.9972], ["Ga", 0.1755, 0.8374, 0.0004], ["Ga", 0.9989, 0.9974, 0.0083], ["Ga", 0.1701, 0.3417, 0.9975], ["Ga", 0.3349, 0.6715, 0.0097], ["Ga", 0.3287, 0.1617, 0.9976], ["Ga", 0.5074, 0.5038, 0.9988], ["Ga", 0.6605, 0.827, 0.9985], ["Ga", 0.5042, 0.007, 0.9992], ["Ga", 0.6673, 0.3336, 0.9977], ["Ga", 0.8362, 0.6734, 0.9996], ["Ga", 0.8364, 0.169, 0.9981], ["N", 0.1647, 0.6661, 0.0136], ["N", 0.3374, 0.004, 0.013], ["N", 0.1653, 0.1703, 0.0119], ["N", 0.3381, 0.5034, 0.0125], ["N", 0.5028, 0.8391, 0.0136], ["N", 0.4963, 0.3311, 0.0111], ["N", 0.6693, 0.6691, 0.0131], ["N", 0.8293, 0.9964, 0.012], ["N", 0.6723, 0.1702, 0.0123], ["N", 0.8349, 0.504, 0.0112], ["N", 0.007, 0.8345, 0.0138], ["N", 0.0026, 0.3378, 0.0112], ["Ga", 0.1631, 0.6658, 0.052], ["Ga", 0.3345, 0.0012, 0.0507], ["Ga", 0.1696, 0.1696, 0.051], ["Ga", 0.3343, 0.4975, 0.0514], ["Ga", 0.5033, 0.8373, 0.0519], ["Ga", 0.5001, 0.3327, 0.0497], ["Ga", 0.667, 0.6669, 0.0507], ["Ga", 0.8303, 0.9999, 0.0511], ["Ga", 0.6677, 0.168, 0.0502], ["Ga", 0.8331, 0.4998, 0.0497], ["Ga", 0.0004, 0.8309, 0.052], ["Ga", 0.0002, 0.3342, 0.0497], ["N", 0.0, 0.5, 0.0634], ["N", 0.1667, 0.8333, 0.0634], ["N", 0.0, 0.0, 0.0634], ["N", 0.1667, 0.3333, 0.0634], ["N", 0.3333, 0.6667, 0.0634], ["N", 0.3333, 0.1667, 0.0634], ["N", 0.5, 0.5, 0.0634], ["N", 0.6667, 0.8333, 0.0634], ["N", 0.5, 0.0, 0.0634], ["N", 0.6667, 0.3333, 0.0634], ["N", 0.8333, 0.6667, 0.0634], ["N", 0.8333, 0.1667, 0.0634], ["Ga", 0.0, 0.5, 0.1017], ["Ga", 0.1667, 0.8333, 0.1017], ["Ga", 0.0, 0.0, 0.1017], ["Ga", 0.1667, 0.3333, 0.1017], ["Ga", 0.3333, 0.6667, 0.1017], ["Ga", 0.3333, 0.1667, 0.1017], ["Ga", 0.5, 0.5, 0.1017], ["Ga", 0.6667, 0.8333, 0.1017], ["Ga", 0.5, 0.0, 0.1017], ["Ga", 0.6667, 0.3333, 0.1017], ["Ga", 0.8333, 0.6667, 0.1017], ["Ga", 0.8333, 0.1667, 0.1017], ["N", 0.1667, 0.6667, 0.1143], ["N", 0.3333, 1.0, 0.1143], ["N", 0.1667, 0.1667, 0.1143], ["N", 0.3333, 0.5, 0.1143], ["N", 0.5, 0.8333, 0.1143], ["N", 0.5, 0.3333, 0.1143], ["N", 0.6667, 0.6667, 0.1143], ["N", 0.8333, 1.0, 0.1143], ["N", 0.6667, 0.1667, 0.1143], ["N", 0.8333, 0.5, 0.1143], ["N", 0.0, 0.8333, 0.1143], ["N", 1.0, 0.3333, 0.1143], ["Ga", 0.1667, 0.6667, 0.1526], ["Ga", 0.3333, 1.0, 0.1526], ["Ga", 0.1667, 0.1667, 0.1526], ["Ga", 0.3333, 0.5, 0.1526], ["Ga", 0.5, 0.8333, 0.1526], ["Ga", 0.5, 0.3333, 0.1526], ["Ga", 0.6667, 0.6667, 0.1526], ["Ga", 0.8333, 1.0, 0.1526], ["Ga", 0.6667, 0.1667, 0.1526], ["Ga", 0.8333, 0.5, 0.1526], ["Ga", 0.0, 0.8333, 0.1526], ["Ga", 1.0, 0.3333, 0.1526], ["N", 0.0, 0.5, 0.1651], ["N", 0.1667, 0.8333, 0.1651], ["N", 0.0, 0.0, 0.1651], ["N", 0.1667, 0.3333, 0.1651], ["N", 0.3333, 0.6667, 0.1651], ["N", 0.3333, 0.1667, 0.1651], ["N", 0.5, 0.5, 0.1651], ["N", 0.6667, 0.8333, 0.1651], ["N", 0.5, 0.0, 0.1651], ["N", 0.6667, 0.3333, 0.1651], ["N", 0.8333, 0.6667, 0.1651], ["N", 0.8333, 0.1667, 0.1651], ["Ga", 0.0, 0.5, 0.2035], ["Ga", 0.1667, 0.8333, 0.2035], ["Ga", 0.0, 0.0, 0.2035], ["Ga", 0.1667, 0.3333, 0.2035], ["Ga", 0.3333, 0.6667, 0.2035], ["Ga", 0.3333, 0.1667, 0.2035], ["Ga", 0.5, 0.5, 0.2035], ["Ga", 0.6667, 0.8333, 0.2035], ["Ga", 0.5, 0.0, 0.2035], ["Ga", 0.6667, 0.3333, 0.2035], ["Ga", 0.8333, 0.6667, 0.2035], ["Ga", 0.8333, 0.1667, 0.2035], ["N", 0.1667, 0.6667, 0.216], ["N", 0.3333, 1.0, 0.216], ["N", 0.1667, 0.1667, 0.216], ["N", 0.3333, 0.5, 0.216], ["N", 0.5, 0.8333, 0.216], ["N", 0.5, 0.3333, 0.216], ["N", 0.6667, 0.6667, 0.216], ["N", 0.8333, 1.0, 0.216], ["N", 0.6667, 0.1667, 0.216], ["N", 0.8333, 0.5, 0.216], ["N", 0.0, 0.8333, 0.216], ["N", 1.0, 0.3333, 0.216], ["H", 0.3333, 1.0, 0.236], ["H", 0.1667, 0.1667, 0.236], ["H", 0.3333, 0.5, 0.236], ["H", 0.5, 0.8333, 0.236], ["H", 0.6667, 0.6667, 0.236], ["H", 0.6667, 0.1667, 0.236], ["H", 0.8333, 0.5, 0.236], ["H", 0.0, 0.8333, 0.236], ["H", 1.0, 0.3333, 0.236], ["Y", 0.5975, 0.7704, 0.7249], ["O", 0.8013, 0.1426, 0.7529], ["O", 0.4853, 0.5942, 0.9093], ["O", 0.655, 0.8564, 0.6367], ["Sr", 0.9034, 0.3086, 0.6138], ["Sr", 0.0758, 0.7313, 0.6736], ["O", 0.807, 0.9146, 0.9213], ["O", 0.1913, 0.8259, 0.9655], ["Y", 0.4125, 0.0772, 0.666], ["O", 0.041, 0.0344, 0.5847], ["O", 0.1177, 0.1799, 0.8999], ["O", 0.0899, 0.2068, 0.7777], ["Y", 0.9743, 0.3236, 0.7729], ["O", 0.0101, 0.6665, 0.7554], ["Sr", 0.5569, 0.1091, 0.881], ["O", 0.7229, 0.5461, 0.773], ["O", 0.4824, 0.4641, 0.5861], ["O", 0.2048, 0.3148, 0.6953], ["O", 0.8091, 0.7119, 0.5845], ["Sr", 0.3601, 0.5969, 0.9479], ["O", 0.457, 0.6457, 0.756], ["O", 0.616, 0.8038, 0.9636], ["O", 0.9407, 0.1072, 0.6397], ["O", 0.9327, 0.1672, 0.8418], ["Y", 0.1799, 0.0367, 0.8834], ["O", 0.656, 0.1814, 0.6388], ["O", 0.6636, 0.4976, 0.6397], ["Sr", 0.429, 0.7537, 0.67], ["O", 0.3505, 0.5717, 0.8548], ["Sr", 0.8893, 0.6615, 0.8701], ["Y", 0.9253, 0.6415, 0.798], ["O", 0.7664, 0.1487, 0.9055], ["O", 0.3608, 0.2091, 0.6427], ["O", 0.6899, 0.8887, 0.7949], ["Y", 0.8533, 0.9333, 0.6077], ["O", 0.6721, 0.952, 0.6937], ["Y", 0.6755, 0.117, 0.7186], ["Sr", 0.4796, 0.3275, 0.9402], ["O", 0.2637, 0.1627, 0.8459], ["O", 0.1968, 0.36, 0.9623], ["O", 0.6545, 0.842, 0.5842], ["O", 0.1292, 0.4317, 0.8114], ["O", 0.3577, 0.891, 0.6402], ["Y", 0.4829, 0.764, 0.8794], ["Sr", 0.3056, 0.3906, 0.7511], ["Sr", 0.1913, 0.9926, 0.6129], ["O", 0.0241, 0.8762, 0.7992], ["O", 0.2033, 0.6341, 0.694], ["Sr", 0.8614, 0.8896, 0.8294], ["O", 0.9671, 0.9077, 0.8703], ["O", 0.6636, 0.3285, 0.9625], ["O", 0.8372, 0.5758, 0.6932], ["O", 0.1421, 0.8609, 0.9121], ["O", 0.8626, 0.736, 0.9656], ["O", 0.8127, 0.5887, 0.916], ["Sr", 0.2788, 0.9738, 0.814], ["Y", 0.6666, 0.9888, 0.9386], ["Y", 0.8838, 0.6108, 0.61], ["Y", 0.0821, 0.412, 0.6998], ["Sr", 0.2049, 0.6528, 0.6161], ["O", 0.2947, 0.1308, 0.9623], ["Y", 0.0044, 0.7027, 0.9409], ["O", 0.7688, 0.6333, 0.8272], ["O", 0.3959, 0.1494, 0.9055], ["Y", 0.8798, 0.0499, 0.8846], ["O", 0.6849, 0.8984, 0.8636], ["O", 0.7139, 0.3752, 0.5879], ["Y", 0.527, 0.3235, 0.6103], ["O", 0.3645, 0.5734, 0.638], ["O", 0.3958, 0.1398, 0.5848], ["Sr", 0.6145, 0.3326, 0.8064], ["Sr", 0.4056, 0.4255, 0.6673], ["O", 0.1133, 0.4398, 0.7414], ["Y", 0.3375, 0.9732, 0.9366], ["Sr", 0.5464, 0.98, 0.6038], ["Sr", 0.235, 0.6958, 0.7444], ["O", 0.3919, 0.3726, 0.7959], ["O", 0.0091, 0.5065, 0.5872], ["Sr", 0.8414, 0.3428, 0.9362], ["O", 0.3103, 0.7799, 0.7918], ["O", 0.8633, 0.3976, 0.7985], ["Sr", 0.9118, 0.9729, 0.7663], ["O", 0.467, 0.8892, 0.913], ["O", 0.3734, 0.6918, 0.5851], ["Y", 0.7544, 0.0697, 0.6586], ["O", 0.0145, 0.5293, 0.9615], ["O", 0.8499, 0.1554, 0.9626], ["O", 0.4028, 0.8707, 0.8501], ["O", 0.9456, 0.8115, 0.635], ["Y", 0.1933, 0.2725, 0.8155], ["O", 0.5002, 0.9155, 0.7347], ["O", 0.8583, 0.2646, 0.687], ["Y", 0.8272, 0.6203, 0.7358], ["Sr", 0.0991, 0.0994, 0.6729], ["Y", 0.9293, 0.3707, 0.8369], ["Sr", 0.061, 0.1285, 0.9454], ["Y", 0.2527, 0.6557, 0.8282], ["O", 0.5181, 0.085, 0.7965], ["Sr", 0.7513, 0.7162, 0.668], ["O", 0.9523, 0.517, 0.6427], ["O", 0.0405, 0.6105, 0.8395], ["Y", 0.5229, 0.9165, 0.7766], ["Y", 0.52, 0.6519, 0.6074], ["Y", 0.6986, 0.6946, 0.935], ["O", 0.5809, 0.2173, 0.6937], ["Sr", 0.664, 0.0392, 0.8297], ["O", 0.2093, 0.9744, 0.6825], ["O", 0.5237, 0.5286, 0.9635], ["O", 0.5083, 0.0051, 0.9639], ["O", 0.7992, 0.118, 0.5865], ["Sr", 0.5764, 0.6175, 0.796], ["O", 0.14, 0.7971, 0.5875], ["O", 0.537, 0.6313, 0.6927], ["Sr", 0.3387, 0.3872, 0.8797], ["O", 0.7079, 0.2682, 0.847], ["O", 0.8079, 0.8052, 0.7304], ["Y", 0.7568, 0.3878, 0.6686]]}, "structure_after_r2scan": {"lattice_angstrom": [[9.567, 5.524, 0.0], [-9.567, 5.524, 0.0], [0.0, 0.0, 51.056]], "sites_fractional": [["Ga", 0.9983, 0.5002, 0.5523], ["Ga", 0.1638, 0.8255, 0.5514], ["Ga", 0.0028, 0.0, 0.551], ["Ga", 0.1663, 0.3313, 0.5434], ["Ga", 0.3336, 0.6688, 0.5502], ["Ga", 0.3399, 0.1617, 0.5506], ["Ga", 0.498, 0.4933, 0.5504], ["Ga", 0.6668, 0.8318, 0.55], ["Ga", 0.4987, 0.0022, 0.54], ["Ga", 0.6718, 0.3397, 0.5521], ["Ga", 0.8314, 0.6721, 0.5505], ["Ga", 0.8244, 0.1549, 0.5517], ["N", 0.1653, 0.6607, 0.5372], ["N", 0.3272, 0.9933, 0.5356], ["N", 0.1731, 0.1666, 0.5375], ["N", 0.3338, 0.5005, 0.5372], ["N", 0.501, 0.8344, 0.5362], ["N", 0.5022, 0.3307, 0.5373], ["N", 0.6602, 0.6625, 0.537], ["N", 0.8347, 0.9971, 0.5371], ["N", 0.6676, 0.1717, 0.5368], ["N", 0.8354, 0.5043, 0.5379], ["N", 0.0022, 0.8343, 0.5373], ["N", 0.995, 0.3278, 0.5386], ["Ga", 0.1658, 0.6659, 0.4994], ["Ga", 0.3292, 0.9987, 0.4977], ["Ga", 0.1672, 0.1644, 0.4986], ["Ga", 0.3355, 0.5017, 0.4985], ["Ga", 0.5005, 0.831, 0.4979], ["Ga", 0.501, 0.3333, 0.4994], ["Ga", 0.6664, 0.6659, 0.4992], ["Ga", 0.8338, 0.9995, 0.4993], ["Ga", 0.6698, 0.171, 0.4982], ["Ga", 0.8338, 0.5014, 0.4998], ["Ga", 1.0, 0.833, 0.4995], ["Ga", 0.9975, 0.3333, 0.4991], ["N", 0.0, 0.5, 0.4861], ["N", 0.1667, 0.8333, 0.4861], ["N", 0.0, 0.0, 0.4861], ["N", 0.1667, 0.3333, 0.4861], ["N", 0.3333, 0.6667, 0.4861], ["N", 0.3333, 0.1667, 0.4861], ["N", 0.5, 0.5, 0.4861], ["N", 0.6667, 0.8333, 0.4861], ["N", 0.5, 0.0, 0.4861], ["N", 0.6667, 0.3333, 0.4861], ["N", 0.8333, 0.6667, 0.4861], ["N", 0.8333, 0.1667, 0.4861], ["Ga", 0.0, 0.5, 0.4478], ["Ga", 0.1667, 0.8333, 0.4478], ["Ga", 0.0, 0.0, 0.4478], ["Ga", 0.1667, 0.3333, 0.4478], ["Ga", 0.3333, 0.6667, 0.4478], ["Ga", 0.3333, 0.1667, 0.4478], ["Ga", 0.5, 0.5, 0.4478], ["Ga", 0.6667, 0.8333, 0.4478], ["Ga", 0.5, 0.0, 0.4478], ["Ga", 0.6667, 0.3333, 0.4478], ["Ga", 0.8333, 0.6667, 0.4478], ["Ga", 0.8333, 0.1667, 0.4478], ["N", 0.1667, 0.6667, 0.4353], ["N", 0.3333, 1.0, 0.4353], ["N", 0.1667, 0.1667, 0.4353], ["N", 0.3333, 0.5, 0.4353], ["N", 0.5, 0.8333, 0.4353], ["N", 0.5, 0.3333, 0.4353], ["N", 0.6667, 0.6667, 0.4353], ["N", 0.8333, 1.0, 0.4353], ["N", 0.6667, 0.1667, 0.4353], ["N", 0.8333, 0.5, 0.4353], ["N", 0.0, 0.8333, 0.4353], ["N", 1.0, 0.3333, 0.4353], ["Ga", 0.1667, 0.6667, 0.3969], ["Ga", 0.3333, 1.0, 0.3969], ["Ga", 0.1667, 0.1667, 0.3969], ["Ga", 0.3333, 0.5, 0.3969], ["Ga", 0.5, 0.8333, 0.3969], ["Ga", 0.5, 0.3333, 0.3969], ["Ga", 0.6667, 0.6667, 0.3969], ["Ga", 0.8333, 1.0, 0.3969], ["Ga", 0.6667, 0.1667, 0.3969], ["Ga", 0.8333, 0.5, 0.3969], ["Ga", 0.0, 0.8333, 0.3969], ["Ga", 1.0, 0.3333, 0.3969], ["N", 0.0, 0.5, 0.3844], ["N", 0.1667, 0.8333, 0.3844], ["N", 0.0, 0.0, 0.3844], ["N", 0.1667, 0.3333, 0.3844], ["N", 0.3333, 0.6667, 0.3844], ["N", 0.3333, 0.1667, 0.3844], ["N", 0.5, 0.5, 0.3844], ["N", 0.6667, 0.8333, 0.3844], ["N", 0.5, 0.0, 0.3844], ["N", 0.6667, 0.3333, 0.3844], ["N", 0.8333, 0.6667, 0.3844], ["N", 0.8333, 0.1667, 0.3844], ["Ga", 0.0, 0.5, 0.3461], ["Ga", 0.1667, 0.8333, 0.3461], ["Ga", 0.0, 0.0, 0.3461], ["Ga", 0.1667, 0.3333, 0.3461], ["Ga", 0.3333, 0.6667, 0.3461], ["Ga", 0.3333, 0.1667, 0.3461], ["Ga", 0.5, 0.5, 0.3461], ["Ga", 0.6667, 0.8333, 0.3461], ["Ga", 0.5, 0.0, 0.3461], ["Ga", 0.6667, 0.3333, 0.3461], ["Ga", 0.8333, 0.6667, 0.3461], ["Ga", 0.8333, 0.1667, 0.3461], ["N", 0.1667, 0.6667, 0.3335], ["N", 0.3333, 1.0, 0.3335], ["N", 0.1667, 0.1667, 0.3335], ["N", 0.3333, 0.5, 0.3335], ["N", 0.5, 0.8333, 0.3335], ["N", 0.5, 0.3333, 0.3335], ["N", 0.6667, 0.6667, 0.3335], ["N", 0.8333, 1.0, 0.3335], ["N", 0.6667, 0.1667, 0.3335], ["N", 0.8333, 0.5, 0.3335], ["N", 0.0, 0.8333, 0.3335], ["N", 1.0, 0.3333, 0.3335], ["H", 0.3333, 1.0, 0.3136], ["H", 0.1667, 0.1667, 0.3136], ["H", 0.3333, 0.5, 0.3136], ["H", 0.5, 0.8333, 0.3136], ["H", 0.6667, 0.6667, 0.3136], ["H", 0.6667, 0.1667, 0.3136], ["H", 0.8333, 0.5, 0.3136], ["H", 0.0, 0.8333, 0.3136], ["H", 1.0, 0.3333, 0.3136], ["Ga", 0.0007, 0.5033, 0.9972], ["Ga", 0.1722, 0.8367, 0.0005], ["Ga", 0.9971, 0.9962, 0.0081], ["Ga", 0.1649, 0.3376, 0.9972], ["Ga", 0.3346, 0.671, 0.0091], ["Ga", 0.3293, 0.1619, 0.9971], ["Ga", 0.5054, 0.5007, 0.9985], ["Ga", 0.6574, 0.8245, 0.9984], ["Ga", 0.5015, 0.0058, 0.999], ["Ga", 0.6691, 0.3331, 0.998], ["Ga", 0.8335, 0.6723, 0.9997], ["Ga", 0.8332, 0.1651, 0.9982], ["N", 0.1646, 0.6659, 0.0134], ["N", 0.3352, 0.0031, 0.013], ["N", 0.1646, 0.169, 0.0117], ["N", 0.3353, 0.5012, 0.0119], ["N", 0.5015, 0.8389, 0.0136], ["N", 0.4973, 0.33, 0.0111], ["N", 0.6661, 0.6667, 0.013], ["N", 0.827, 0.9937, 0.0121], ["N", 0.6702, 0.1679, 0.0124], ["N", 0.8351, 0.5046, 0.0114], ["N", 0.004, 0.8331, 0.014], ["N", 0.999, 0.3354, 0.0113], ["Ga", 0.1632, 0.6658, 0.0516], ["Ga", 0.3344, 0.0013, 0.0505], ["Ga", 0.1695, 0.1695, 0.0507], ["Ga", 0.3339, 0.4973, 0.051], ["Ga", 0.503, 0.8373, 0.0517], ["Ga", 0.5002, 0.3324, 0.0495], ["Ga", 0.6666, 0.6665, 0.0506], ["Ga", 0.8299, 0.9996, 0.051], ["Ga", 0.6673, 0.1676, 0.0501], ["Ga", 0.8331, 0.4999, 0.0497], ["Ga", 0.0001, 0.8309, 0.0519], ["Ga", 0.9996, 0.3339, 0.0495], ["N", 0.0, 0.5, 0.0634], ["N", 0.1667, 0.8333, 0.0634], ["N", 0.0, 0.0, 0.0634], ["N", 0.1667, 0.3333, 0.0634], ["N", 0.3333, 0.6667, 0.0634], ["N", 0.3333, 0.1667, 0.0634], ["N", 0.5, 0.5, 0.0634], ["N", 0.6667, 0.8333, 0.0634], ["N", 0.5, 0.0, 0.0634], ["N", 0.6667, 0.3333, 0.0634], ["N", 0.8333, 0.6667, 0.0634], ["N", 0.8333, 0.1667, 0.0634], ["Ga", 0.0, 0.5, 0.1017], ["Ga", 0.1667, 0.8333, 0.1017], ["Ga", 0.0, 0.0, 0.1017], ["Ga", 0.1667, 0.3333, 0.1017], ["Ga", 0.3333, 0.6667, 0.1017], ["Ga", 0.3333, 0.1667, 0.1017], ["Ga", 0.5, 0.5, 0.1017], ["Ga", 0.6667, 0.8333, 0.1017], ["Ga", 0.5, 0.0, 0.1017], ["Ga", 0.6667, 0.3333, 0.1017], ["Ga", 0.8333, 0.6667, 0.1017], ["Ga", 0.8333, 0.1667, 0.1017], ["N", 0.1667, 0.6667, 0.1143], ["N", 0.3333, 1.0, 0.1143], ["N", 0.1667, 0.1667, 0.1143], ["N", 0.3333, 0.5, 0.1143], ["N", 0.5, 0.8333, 0.1143], ["N", 0.5, 0.3333, 0.1143], ["N", 0.6667, 0.6667, 0.1143], ["N", 0.8333, 1.0, 0.1143], ["N", 0.6667, 0.1667, 0.1143], ["N", 0.8333, 0.5, 0.1143], ["N", 0.0, 0.8333, 0.1143], ["N", 1.0, 0.3333, 0.1143], ["Ga", 0.1667, 0.6667, 0.1526], ["Ga", 0.3333, 1.0, 0.1526], ["Ga", 0.1667, 0.1667, 0.1526], ["Ga", 0.3333, 0.5, 0.1526], ["Ga", 0.5, 0.8333, 0.1526], ["Ga", 0.5, 0.3333, 0.1526], ["Ga", 0.6667, 0.6667, 0.1526], ["Ga", 0.8333, 1.0, 0.1526], ["Ga", 0.6667, 0.1667, 0.1526], ["Ga", 0.8333, 0.5, 0.1526], ["Ga", 0.0, 0.8333, 0.1526], ["Ga", 1.0, 0.3333, 0.1526], ["N", 0.0, 0.5, 0.1651], ["N", 0.1667, 0.8333, 0.1651], ["N", 0.0, 0.0, 0.1651], ["N", 0.1667, 0.3333, 0.1651], ["N", 0.3333, 0.6667, 0.1651], ["N", 0.3333, 0.1667, 0.1651], ["N", 0.5, 0.5, 0.1651], ["N", 0.6667, 0.8333, 0.1651], ["N", 0.5, 0.0, 0.1651], ["N", 0.6667, 0.3333, 0.1651], ["N", 0.8333, 0.6667, 0.1651], ["N", 0.8333, 0.1667, 0.1651], ["Ga", 0.0, 0.5, 0.2035], ["Ga", 0.1667, 0.8333, 0.2035], ["Ga", 0.0, 0.0, 0.2035], ["Ga", 0.1667, 0.3333, 0.2035], ["Ga", 0.3333, 0.6667, 0.2035], ["Ga", 0.3333, 0.1667, 0.2035], ["Ga", 0.5, 0.5, 0.2035], ["Ga", 0.6667, 0.8333, 0.2035], ["Ga", 0.5, 0.0, 0.2035], ["Ga", 0.6667, 0.3333, 0.2035], ["Ga", 0.8333, 0.6667, 0.2035], ["Ga", 0.8333, 0.1667, 0.2035], ["N", 0.1667, 0.6667, 0.216], ["N", 0.3333, 1.0, 0.216], ["N", 0.1667, 0.1667, 0.216], ["N", 0.3333, 0.5, 0.216], ["N", 0.5, 0.8333, 0.216], ["N", 0.5, 0.3333, 0.216], ["N", 0.6667, 0.6667, 0.216], ["N", 0.8333, 1.0, 0.216], ["N", 0.6667, 0.1667, 0.216], ["N", 0.8333, 0.5, 0.216], ["N", 0.0, 0.8333, 0.216], ["N", 1.0, 0.3333, 0.216], ["H", 0.3333, 1.0, 0.236], ["H", 0.1667, 0.1667, 0.236], ["H", 0.3333, 0.5, 0.236], ["H", 0.5, 0.8333, 0.236], ["H", 0.6667, 0.6667, 0.236], ["H", 0.6667, 0.1667, 0.236], ["H", 0.8333, 0.5, 0.236], ["H", 0.0, 0.8333, 0.236], ["H", 1.0, 0.3333, 0.236], ["Y", 0.5708, 0.7429, 0.726], ["O", 0.7971, 0.1232, 0.7503], ["O", 0.4744, 0.5812, 0.9095], ["O", 0.64, 0.8171, 0.6385], ["Sr", 0.9142, 0.2845, 0.6159], ["Sr", 0.0438, 0.6947, 0.6745], ["O", 0.7959, 0.9058, 0.9219], ["O", 0.1747, 0.8274, 0.9656], ["Y", 0.3919, 0.0499, 0.6664], ["O", 0.0197, 0.0219, 0.5862], ["O", 0.0987, 0.164, 0.8992], ["O", 0.0677, 0.1796, 0.779], ["Y", 0.9536, 0.2967, 0.7739], ["O", 0.9778, 0.6352, 0.7555], ["Sr", 0.5387, 0.0886, 0.8812], ["O", 0.6932, 0.5172, 0.7733], ["O", 0.4708, 0.462, 0.5862], ["O", 0.1739, 0.2812, 0.6963], ["O", 0.8207, 0.7001, 0.5854], ["Sr", 0.3492, 0.583, 0.9477], ["O", 0.435, 0.6281, 0.7585], ["O", 0.6018, 0.7925, 0.9641], ["O", 0.9202, 0.0716, 0.6409], ["O", 0.9034, 0.1399, 0.8422], ["Y", 0.1602, 0.019, 0.8832], ["O", 0.6439, 0.1525, 0.64], ["O", 0.643, 0.4678, 0.6402], ["Sr", 0.3989, 0.7223, 0.6716], ["O", 0.3284, 0.5477, 0.8563], ["Sr", 0.866, 0.6413, 0.87], ["Y", 0.8975, 0.6131, 0.7981], ["O", 0.7516, 0.1371, 0.9057], ["O", 0.342, 0.1853, 0.6432], ["O", 0.6655, 0.8617, 0.7952], ["Y", 0.8392, 0.8901, 0.6107], ["O", 0.6342, 0.9164, 0.694], ["Y", 0.6491, 0.085, 0.7197], ["Sr", 0.4989, 0.3258, 0.9387], ["O", 0.2421, 0.1378, 0.8459], ["O", 0.1781, 0.3501, 0.9619], ["O", 0.6509, 0.8287, 0.5854], ["O", 0.1013, 0.4019, 0.8131], ["O", 0.352, 0.8721, 0.6407], ["Y", 0.4603, 0.7432, 0.8798], ["Sr", 0.2867, 0.3703, 0.7531], ["Sr", 0.1754, 0.979, 0.6131], ["O", 0.9977, 0.8468, 0.7991], ["O", 0.1731, 0.5987, 0.695], ["Sr", 0.8426, 0.871, 0.8292], ["O", 0.948, 0.8898, 0.8703], ["O", 0.6781, 0.3291, 0.9629], ["O", 0.809, 0.5376, 0.6941], ["O", 0.1287, 0.8516, 0.9127], ["O", 0.8534, 0.7315, 0.9656], ["O", 0.7957, 0.5775, 0.9167], ["Sr", 0.2507, 0.9416, 0.8142], ["Y", 0.6535, 0.9775, 0.9385], ["Y", 0.8403, 0.5602, 0.6124], ["Y", 0.0515, 0.3772, 0.7021], ["Sr", 0.1883, 0.6479, 0.6155], ["O", 0.3012, 0.1366, 0.9618], ["Y", 0.9915, 0.6933, 0.941], ["O", 0.7486, 0.6149, 0.8278], ["O", 0.3813, 0.1381, 0.9051], ["Y", 0.8612, 0.0331, 0.8843], ["O", 0.6623, 0.8794, 0.8648], ["O", 0.6852, 0.3645, 0.5879], ["Y", 0.4971, 0.3105, 0.6102], ["O", 0.3358, 0.5471, 0.6382], ["O", 0.372, 0.1343, 0.5847], ["Sr", 0.5836, 0.2942, 0.8048], ["Sr", 0.3713, 0.3955, 0.6683], ["O", 0.0949, 0.4159, 0.7431], ["Y", 0.3256, 0.9663, 0.9366], ["Sr", 0.5333, 0.9744, 0.6034], ["Sr", 0.2007, 0.6679, 0.7447], ["O", 0.3687, 0.3465, 0.7968], ["O", 0.9898, 0.4926, 0.5879], ["Sr", 0.8516, 0.3305, 0.9369], ["O", 0.2676, 0.7403, 0.7931], ["O", 0.8356, 0.3687, 0.7983], ["Sr", 0.889, 0.9487, 0.7658], ["O", 0.451, 0.8736, 0.9137], ["O", 0.3616, 0.6837, 0.5853], ["Y", 0.7305, 0.0339, 0.6595], ["O", 0.0177, 0.5293, 0.9616], ["O", 0.8412, 0.1405, 0.963], ["O", 0.3767, 0.8403, 0.8503], ["O", 0.9213, 0.7742, 0.637], ["Y", 0.1707, 0.2466, 0.8165], ["O", 0.4762, 0.8875, 0.7364], ["O", 0.8326, 0.228, 0.6873], ["Y", 0.7959, 0.5889, 0.7362], ["Sr", 0.072, 0.0635, 0.6751], ["Y", 0.898, 0.3411, 0.8369], ["Sr", 0.0549, 0.1162, 0.9449], ["Y", 0.2214, 0.6228, 0.83], ["O", 0.4868, 0.0444, 0.7961], ["Sr", 0.7209, 0.679, 0.6701], ["O", 0.9286, 0.4816, 0.6434], ["O", 0.0094, 0.5778, 0.8409], ["Y", 0.4817, 0.8641, 0.778], ["Y", 0.4969, 0.6411, 0.6089], ["Y", 0.6872, 0.6867, 0.9348], ["O", 0.556, 0.1855, 0.6945], ["Sr", 0.6352, 0.0094, 0.8295], ["O", 0.1878, 0.9412, 0.6818], ["O", 0.515, 0.5146, 0.9631], ["O", 0.5, 0.0025, 0.9638], ["O", 0.7743, 0.1218, 0.5855], ["Sr", 0.5553, 0.5906, 0.7981], ["O", 0.1768, 0.8136, 0.5862], ["O", 0.5051, 0.5967, 0.6946], ["Sr", 0.3273, 0.3672, 0.8806], ["O", 0.6752, 0.2381, 0.8458], ["O", 0.7817, 0.7759, 0.7294], ["Y", 0.7321, 0.3487, 0.6693]]}, "definitions": "The barrier for holes is the channel's valence edge less the insulator's, and that for electrons is the insulator's conduction edge less the channel's. By our own rule, the glass's valence edge passes over one filled level for every 20 anions, which in oxides usually puts it 0.2 to 0.7 eV under the highest, and with nitrogen can put it further. Its conduction edge passes over up to as many empty levels that are spread over fewer than ten atoms.", "run_times": ["r²SCAN and HSE06 on the channel's crystal (4 atoms): 11 s on 16 vCPUs (Intel Xeon).", "melt, quench and vibrations of the glass with PET-MAD, 6 runs (99 atoms): 1,031 to 2,502 s each on 4 vCPUs (AMD EPYC).", "r²SCAN relaxation of the glass in the DFT code, 6 runs (99 atoms): 324 to 626 s each on 16 vCPUs (AMD EPYC, Intel Xeon).", "levels of the glass in the DFT code, once with HSE06 and twice with dielectric-dependent PBE0, 6 runs (99 atoms): 222 to 485 s each on 16 vCPUs (AMD EPYC, Intel Xeon).", "melt and quench of the insulator on the channel with PET-MAD, 10 runs (285 atoms): 1,212 to 2,802 s each on 16 vCPUs (AMD EPYC).", "r²SCAN relaxation of the stack in the DFT code, 10 runs (375 atoms): 460 to 1,153 s each on 16 vCPUs (AMD EPYC, Intel Xeon)."]}